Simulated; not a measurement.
{"formula": "K2AgTaS4", "space_group": "Fddd", "property": "Seebeck coefficient against doping and temperature", "of": {"carriers": "electrons"}, "method": {"name": "Boltzmann equation at a constant relaxation time, on HSE06's bands with spin–orbit coupling, as our own script fitted them to its levels and r²SCAN's", "program": "The DFT code and BoltzTraP2 26.3.1", "known_error": "In our only tests with gaps over 1 eV in r²SCAN, on three oxides and TiCoSb, whose gaps reach 2.2 eV, it fell short of all 14 measured coefficients, typically by a third. Our checks add no k-points between the lines that a note describes, so a value can occasionally be off by several times what they show, above all where many bands cross near an edge, as in a supercell."}, "notes": ["Each mass is that of one parabolic band with as many electrons and the same conductivity or Seebeck coefficient.", "The values without an axis are for grains of all orientations side by side.", "While one sign of carrier conducts, the coefficient depends on how the relaxation time changes with energy, and not on its length. The second set of values has scattering in proportion to the density of states, which in doped crystals missed measurements by more, nearly always falling short, and sometimes had the wrong sign.", "The highest power factor is sought among the dopings of 10¹⁷ to 10²¹ per cm³ that give the coefficient the carriers' own sign, and leave the Fermi level within 0.5 eV of the gap.", "Doping only moves the Fermi level in the static crystal's bands, which is crude at 10²¹ per cm³. Phonon drag and polarons are left out, and whether the crystal can be so doped or so heated isn't calculated.", "The remaining notes are on the crystal's structure and ground state.", "r²SCAN+rVV10 puts Cu's and Ag's filled d levels too high, so such a compound's gap is typically 0.6 to 1.1 eV too narrow, and can close."], "values": {"net_doping_per_cm3": [1e+18, 1e+19, 1e+20, 1e+21], "seebeck_coefficient_microvolt_per_K": {"300 K": [-652, -454, -265, -105], "600 K": [-736, -538, -341, -147], "900 K": [-772, -574, -376, -178]}, "seebeck_coefficient_with_scattering_by_density_of_states_microvolt_per_K": {"300 K": [-558, -360, -170, -45], "600 K": [-673, -474, -279, -106], "900 K": [-731, -533, -335, -149]}, "seebeck_coefficient_by_axis_microvolt_per_K": {"a": {"300 K": [-680, -483, -293, -121], "600 K": [-749, -551, -353, -153], "900 K": [-778, -580, -381, -181]}, "b": {"300 K": [-634, -436, -248, -101], "600 K": [-740, -542, -346, -162], "900 K": [-786, -588, -390, -197]}, "c": {"300 K": [-628, -430, -239, -77], "600 K": [-711, -513, -316, -123], "900 K": [-748, -550, -352, -154]}}, "conductivity_over_relaxation_time_1e18_per_ohm_m_s": {"300 K": [0.012, 0.12, 1.2, 8.6], "600 K": [0.0076, 0.075, 0.74, 6.2], "900 K": [0.0055, 0.055, 0.54, 4.7]}, "conductivity_over_relaxation_time_by_axis_1e18_per_ohm_m_s": {"a": {"300 K": [0.016, 0.16, 1.5, 14], "600 K": [0.012, 0.12, 1.1, 10], "900 K": [0.0087, 0.087, 0.86, 7.7]}, "b": {"300 K": [0.008, 0.079, 0.73, 4.7], "600 K": [0.0046, 0.046, 0.45, 3.7], "900 K": [0.0035, 0.035, 0.34, 3.1]}, "c": {"300 K": [0.013, 0.13, 1.2, 7.2], "600 K": [0.0066, 0.065, 0.63, 4.7], "900 K": [0.0042, 0.042, 0.41, 3.4]}}, "fermi_level_above_the_conduction_band_bottom_eV": {"300 K": [-0.13, -0.07, 0.0, 0.08], "600 K": [-0.33, -0.21, -0.09, 0.04], "900 K": [-0.55, -0.38, -0.19, 0.0]}, "conductivity_mass_in_electron_masses": {"300 K": [2.3, 2.3, 2.4, 3.3], "600 K": [3.7, 3.7, 3.8, 4.6], "900 K": [5.2, 5.2, 5.2, 6.0]}, "seebeck_mass_in_electron_masses": {"300 K": [3.4, 3.4, 3.6, 3.8], "600 K": [3.3, 3.3, 3.3, 3.0], "900 K": [2.9, 2.9, 2.9, 2.6]}, "highest_power_factor_over_relaxation_time_1e10_W_per_m_K2_s": {"300 K": 11, "600 K": 14, "900 K": 15}, "doping_at_that_power_factor_per_cm3": {"300 K": 4e+20, "600 K": 6e+20, "900 K": 8e+20}, "seebeck_coefficient_at_that_power_factor_microvolt_per_K": {"300 K": -158, "600 K": -189, "900 K": -194}, "gap_of_these_bands_eV": 3.4}, "structure": {"origin_choice": 2, "cell": {"a": 5.907, "b": 13.071, "c": 22.381}, "sites": [["K", "16g", 0.125, 0.125, 0.4434], ["Ag", "8a", 0.125, 0.125, 0.125], ["Ta", "8b", 0.125, 0.125, 0.625], ["S", "32h", 0.0889, 0.2704, 0.9343]], "relaxed_in": "r²SCAN+rVV10", "starting_structure": "a measured one from the Crystallography Open Database"}, "ground_state": {"method": "r²SCAN+rVV10", "program": "dft", "energy_above_hull_meV_per_atom": 0, "magnetic_order": "none"}, "notes_on_the_results": {"notes": ["The bands are r²SCAN's, corrected by a fit to HSE06's own levels at 36 k-points. Near the edges the fit misses a point that is left out of it by about 3 meV, on average.", "The bands have a gap of 3.40 eV, against a gap of 2.73 eV in r²SCAN with spin–orbit coupling.", "Within 0.3 eV of their bottom, the conduction bands have minima at a point near k = (0.47, 0, 0) (2 valleys), at Γ (one valley, 0.05 eV higher), at the zone-boundary point k = (0, 0, 1) (one valley, 0.09 eV higher), at the zone-boundary point k = (0, 1, 0) (one valley, 0.12 eV higher) and further off at other points. Here k is in the reciprocal axes of the conventional cell. Valleys with a barrier of under 15 meV between them count as one. Where two bands cross, the interpolation can make the crossing look like a valley.", "The sums count the calculated bands' states within 1.2 eV of the band edges, with BoltzTraP2's limit on the Fermi function's argument (fd._FD_XMAX) set to 60. For the second set, our script finds the mean squared velocity at each energy in bins of 0.005 meV, on up to eight randomly shifted k-meshes.", "BoltzTraP2 interpolated the bands from 455 k-points that symmetry leaves distinct, and misses further points near the edges by about 1 meV. The crystal's lattice planes lie up to 11.2 Å apart, so each k-point near a band edge was put on a line of 16 across the zone, at right angles to those planes. As a check, the sums were repeated with lines of half as many, and with a Fourier series that is smoother from one line to the next, each time with other random shifts. That changes the given tables of Seebeck coefficients and conductivities by 3% or less, with a coefficient's size taken as at least 86 μV/K and at most 500."]}, "run_times": {"this_property": ["r²SCAN single point, 2 runs (16 atoms): 13 s (20 k-points) and 31 s (120 k-points) on 4 vCPUs (AMD EPYC).", "r²SCAN single point with band energies, 2 runs (16 atoms, 20 k-points): 11 s (bands at 40 k-points) and 13 s (bands at 42 k-points) on 16 vCPUs (AMD EPYC).", "r²SCAN single point with band energies (16 atoms, 20 k-points, bands at 25 k-points): 18 s on 4 vCPUs (AMD EPYC).", "r²SCAN+SOC single point with band energies, 5 runs (16 atoms, 20 k-points): from 14 s (bands at 6 k-points) to 78 s (bands at 49 k-points) on 16 vCPUs (Intel Xeon), summing to 3.7 min.", "Gaussian-process model of a hybrid's correction to the bands, 3 runs: 2 s each on 4 vCPUs (AMD EPYC), summing to 6 s.", "HSE06+SOC single point with band energies, 3 runs (16 atoms, 12 k-points, light settings): from 74 s (bands at 12 k-points) to 3.0 min (bands at 9 k-points) on 32 vCPUs, summing to 6.8 min.", "r²SCAN+SOC single point with band energies, 4 runs (16 atoms, 20 k-points): from 2.2 min to 3.9 min (both of those: bands at 88 k-points) on 16 vCPUs (Intel Xeon), summing to 13 min.", "BoltzTraP2, band interpolation and Boltzmann transport, 3 runs (16 atoms, 16 bands): from 9 s (253 irreducible k-points) to 12 s (455 irreducible k-points) on 4 vCPUs (AMD EPYC), summing to 32 s.", "BoltzTraP2, band interpolation and search for valleys (16 atoms, 16 bands, 110 irreducible k-points): 2 s on 4 vCPUs (AMD EPYC).", "Together these used 8.2 vCPU-hours."]}}